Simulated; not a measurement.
{"formula": "CaAlSiO4F", "space_group": "C2/c", "property": "elastic stiffness", "method": {"name": "r²SCAN, from the stresses under strains of about 1% with the atoms relaxed, at 0 K", "program": "dft", "known_error": "In our tests of r²SCAN on semiconductors and insulators without moments, the bulk modulus was typically 6% from the measured one (167 crystals), and the shear modulus 4%, mostly too high (57)."}, "notes": ["The constants are the independent ones, in Voigt's notation, with x along a and y in the plane of a and b.", "The first three moduli are a polycrystal's, as Hill's means of Reuss's and Voigt's bounds, and they give the sound speeds and the Debye temperature. The hydrostatic bulk modulus is a single crystal's, in the limit of zero pressure. The minimum conductivity is Cahill's estimate of what vibrations alone would carry in the same solid fully disordered, at high temperature, and isn't the crystal's.", "An elastically stable crystal can still have unstable vibrations.", "The remaining notes are on the crystal's structure and ground state.", "The gap in r²SCAN is typically 20 to 30% too narrow, by our tests."], "structure": {"cell": {"a": 6.445, "b": 8.503, "c": 6.923, "beta": 114.81}, "sites": [["Ca", "4e", 0, 0.3356, 0.25], ["Al", "4a", 0, 0, 0], ["Si", "4e", 0, 0.6855, 0.25], ["O", "8f", 0.0981, 0.2054, 0.6113], ["O", "8f", 0.196, 0.4345, 0.9075], ["F", "4e", 0, 0.0676, 0.25]], "relaxed_in": "r²SCAN", "starting_structure": "a measured one from the Crystallography Open Database"}, "values": {"bulk_modulus_GPa": 140, "shear_modulus_GPa": 82.7, "young_modulus_GPa": 207, "poisson_ratio": 0.25, "elastically_stable": true, "elastic_constants_GPa": {"C11": 250, "C12": 84.1, "C13": 71.8, "C22": 355, "C23": 82.2, "C33": 230, "C44": 53.4, "C55": 101, "C66": 92.6, "C15": 54.4, "C25": 7.0, "C35": 4.7, "C46": 20.2}, "density_g_per_cm3": 3.44, "hydrostatic_bulk_modulus_GPa": 134, "bulk_modulus_bounds_GPa": [134, 146], "shear_modulus_bounds_GPa": [76.2, 89.2], "universal_anisotropy_index": 0.93, "bulk_over_shear_modulus": 1.69, "young_moduli_along_x_y_z_GPa": [190, 310, 199], "linear_compressibilities_along_x_y_z_per_TPa": [3.09, 1.45, 2.9], "longitudinal_sound_speed_km_per_s": 8.54, "transverse_sound_speed_km_per_s": 4.91, "mean_sound_speed_km_per_s": 5.45, "debye_temperature_K": 735, "minimum_lattice_thermal_conductivity_W_per_m_K": 2.1}, "ground_state": {"method": "r²SCAN", "program": "dft", "energy_above_hull_meV_per_atom": 0, "magnetic_order": "none"}, "run_times": {"this_property": ["r²SCAN relaxation in a fixed cell for the elastic constants, 7 runs (16 atoms, 120 k-points): from 11 s (2 steps) to 49 s (6 steps) on 4 vCPUs, summing to 3.8 min.", "r²SCAN relaxation in a fixed cell for the elastic constants, 2 runs (16 atoms, 120 k-points): 8 s (5 steps) and 16 s (6 steps) on 16 vCPUs (AMD EPYC).", "Together these used 22 vCPU-minutes."]}}